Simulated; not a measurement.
{"formula": "TlGaF4", "space_group": "C2/c", "property": "electric field gradients and quadrupole couplings", "method": {"name": "r²SCAN", "program": "dft", "known_error": "In our tests on 74 crystals, 83 quadrupole couplings of various elements lay typically 10% from the measured ones, and within 25% four times in five, though small ones can be far off."}, "notes": ["The gradients are for atoms at rest. Vzz is the tensor's principal value of largest size. A coupling is the size of eQVzz/h, for the isotope's tabulated quadrupole moment Q (Stone, IAEA, INDC(NDS)-0833, 2021). A site's number counts its element's sites in the structure's order.", "Spin–orbit coupling is left out, which can move the gradients at and beside Tl. In our tests it moved some heavy elements' by next to nothing, and Bi's in Bi₂Se₃ by over half.", "We haven't compared a gradient at Tl with measurement, so the known error doesn't cover it.", "The remaining notes are on the crystal's structure and ground state.", "Without spin–orbit coupling, the gap in r²SCAN of a halide of Tl or Pb is typically about 10% too narrow.", "With spin–orbit coupling a gap in r²SCAN is usually too narrow, so it needn't be nearer the real one than the gap without."], "values": {"sites": {"Tl": {"Vzz_1e21_V_per_m2": -5.73, "asymmetry": 0.37}, "Ga": {"Vzz_1e21_V_per_m2": -7.51, "asymmetry": 0.14, "Vzz_axis": "towards a neighbouring F", "isotope": "69Ga", "quadrupole_coupling_size_MHz": 31.0, "highest_NQR_line_MHz": 15.6}, "F1": {"Vzz_1e21_V_per_m2": 9.96, "asymmetry": 0.04}, "F2": {"Vzz_1e21_V_per_m2": 12.8, "asymmetry": 0.23}}}, "structure": {"cell": {"a": 13.716, "b": 5.214, "c": 5.244, "beta": 112.25}, "sites": [["Tl", "4e", 0, 0.2353, 0.25], ["Ga", "4c", 0.25, 0.25, 0], ["F", "8f", 0.1094, 0.3322, 0.8428], ["F", "8f", 0.22, 0.0548, 0.2732]], "relaxed_in": "r²SCAN", "starting_structure": "a calculated one, made by putting other elements into a structure from the Materials Project or the Crystallography Open Database and relaxing it with the learned potential PET-OMat"}, "ground_state": {"method": "r²SCAN", "program": "dft", "energy_above_hull_meV_per_atom": 0, "magnetic_order": "none"}, "notes_on_the_results": {"notes": ["Among the atoms of Ga, Vzz lies along 2 different directions.", "By Löwdin's projections, Ga's p orbital along the axis of Vzz holds 0.38 electrons, and the two across it 0.36 each on average. These counts move charge from anions to cations, so they compare only between sites with like neighbours, and to about 0.03 electron. In our tests an imbalance of under 0.2 electron followed the gradient poorly."]}, "run_times": {"this_property": ["r²SCAN single point with electric field gradients (12 atoms, 200 k-points): 22 s on 4 vCPUs (Intel Xeon).", "r²SCAN single point (12 atoms, 200 k-points): 31 s on 4 vCPUs (Intel Xeon).", "Together these used 3.5 vCPU-minutes."]}}